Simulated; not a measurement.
{"formula": "Rb2BaAcF8", "space_group": "I-4m2", "property": "orbital make-up of the electronic states", "method": {"name": "r²SCAN, with Löwdin's projections of the states", "program": "our DFT code", "known_error": "In our tests on 61 crystals, our DFT code and VASP agreed within 0.05 eV on a centre and 1 point on a share nine times in ten, but another choice of orbitals often changes a share by 10 to 60% of itself, and typically moves a centre by 0.1 eV, or by 0.3 for an early metal's d and 0.7 for a metal's p."}, "notes": ["Our DFT code projects the states on free atoms' orbitals, made orthogonal by Löwdin's method, and our own script averages over energy, so counts and shares are approximate.", "A shell's centre is the mean energy of the middle 80% of its filled states, over all its element's atoms, and its marks are the means around their 10% and 90% points. Its count includes its share of the bonds, so a formally empty shell has one too.", "What a shell has below the lowest energy that is counted, as in the 2s bands of N, O and F, is left out, so its count can be short.", "Energies are from the Fermi level, and states are counted down to −12 eV, or −17 for Rb 4p and Ba 5p. A shell may have gaps between its marks, so its centre is a mean and needn't be a level. Weight in a distant band can pull a mark far out, and the centre too.", "Densities of states are of both spins, and are converged to about 5%, except beside narrow peaks and in dips. Those at the Fermi level are averaged over about 0.1 eV, so beside a steep edge they take in its tail.", "The empty d shell of Rb isn't projected on, though those of Ca, Sr and Ba are. So the other atoms' figures take in part of that weight, and can read up to about a fifth higher than they would beside one of those three.", "The rest of the states lies in shells that aren't named, such as most elements' outer s, or in no orbital, as between the atoms. Most metals' empty p shells aren't projected on, so their neighbours' counts and shares take in part of that weight.", "The empty d shell of Ba is projected on for the shares, and not for the counts.", "The d shells of Ba and Ac are wide enough to take in part of the neighbours' states, so their weight in the filled states and at the Fermi level can be too high.", "The f shell of Ac is empty in the free atom, so its count is mixed in from other states, and its weight in the filled states and at the Fermi level depends much on the projection.", "These states are calculated without spin–orbit coupling, which would split Ba 5p and Rb 4p.", "The remaining notes are on the crystal's structure and ground state.", "r²SCAN can give a metal moments that are too large, or that the real one lacks, and can choose the wrong order."], "caution": "The crystal's structure or ground state is in some doubt; see the notes after the results.", "structure": {"cell": {"a": 6.304, "c": 12.417}, "sites": [["Rb", "2a", 0, 0, 0], ["Rb", "2c", 0, 0.5, 0.25], ["Ba", "2b", 0, 0, 0.5], ["Ac", "2d", 0, 0.5, 0.75], ["F", "16j", 0.2147, 0.2606, 0.6301]], "relaxed_in": "r²SCAN", "starting_structure": "a calculated one from the Alexandria database"}, "values": {"filled_shells": {"Rb 4p": {"electrons_per_atom": 6.0, "centre_eV": -6.37, "lower_mark_eV": -6.4, "upper_mark_eV": -6.1}, "Ba 5p": {"electrons_per_atom": 5.9, "centre_eV": -8.15, "lower_mark_eV": -8.2, "upper_mark_eV": -6.9}, "Ac 6d": {"electrons_per_atom": 0.8, "centre_eV": -1.43, "lower_mark_eV": -2.4, "upper_mark_eV": -1.0}, "Ac 5f": {"electrons_per_atom": 0.4, "centre_eV": -0.88, "lower_mark_eV": -2.8, "upper_mark_eV": -0.3}, "F 2p": {"electrons_per_atom": 5.6, "centre_eV": -0.8, "lower_mark_eV": -1.6, "upper_mark_eV": -0.2}}, "states_at_the_fermi_level_per_eV_per_atom": null, "mean_states_per_eV_per_atom_in_ranges_from_the_fermi_level": {"−1.5 to 0 eV": 2.33, "−0.3 to 0 eV": null, "0 to 0.3 eV": 0.28, "0 to 1.5 eV": 0.056}, "shares_at_the_fermi_level_percent": {"F 2p": 97, "the rest": 2}, "states_at_the_fermi_level_per_eV_per_atom_of_its_element": null}, "ground_state": {"method": "r²SCAN", "program": "our DFT code", "energy_above_hull_meV_per_atom": 81, "magnetic_order": "ferromagnetic", "kind_of_order_is_decided_in_this_method": false}, "notes_on_the_results": {"notes": ["No value is given for the states at the Fermi level, since the states vary too steeply with energy there for an average to describe them.", "No mean is given from −0.3 to 0 eV, since so many states lie near the range's far end that the table's steps of 0.05 eV, with a slight error in the Fermi level, could change it by over a tenth.", "Within 1.5 eV of the Fermi level the density of states, per eV and atom and averaged over about 0.1 eV, is highest (3.48) at −0.50 eV. It stays above half of that from −1.03 to −0.18 eV. Within 1.5 eV of the Fermi level it is lowest (0.000) at the upper end of that range.", "The remaining notes are on the crystal's structure and ground state.", "The magnetic order is undecided, since a rougher run with opposed spins, which are slight within the atomic spheres, ended near or below parallel spins and wasn't followed up.", "The ground state's Fermi level lies less than 0.1 eV below a gap of about 7.3 eV, with 1 hole between them for every 12 atoms. The crystal's carriers and moments are those of holes in its anions' p bands. A functional without exact exchange spreads such holes too far, and so can a hybrid on the same symmetric structure. A real crystal would probably trap them, on single anions or in bonds between two, and not be a magnetic metal."]}, "run_times": {"this_property": ["Our DFT code, r²SCAN single point with density of states, 2 runs (12 atoms, 7×7×7 k-mesh, 12×12×12 k-mesh for the density of states, spin-polarised): 1.9 to 2.6 min each on 16 vCPUs (Intel Xeon).", "Of these, the runs added for the analysis of the shells (methods run: r²SCAN) used 30 vCPU-minutes.", "Of these, the runs added for the analysis of the Fermi level (methods run: r²SCAN) used 42 vCPU-minutes.", "A calculation may also rest on runs that weren't added for it."]}}